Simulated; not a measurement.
{"formula": "C32H16I2N8Sn", "space_group": "P-1", "property": "refractive index and optical absorption", "method": {"name": "r²SCAN+rVV10 by independent particles, moved to HSE06's gap, without excitons, local fields, phonons or spin–orbit coupling", "program": "dft", "known_error": "In our tests on three crystals of molecules or rare-gas atoms the refractive index was 6 to 9% too high, partly because their relaxed cells are denser than the measured ones."}, "notes": ["Local fields, which are strong in a molecule or a molecular ion, would lower the index most along its bonds, and can halve the birefringence. If p, d or f levels of I form a band edge, spin–orbit coupling mixes them, which can brighten a weak or forbidden transition, though not one that parity forbids, and can shrink the spread between polarisations.", "The onsets rest on HSE06's gap, which is too narrow in such crystals, and leave out excitons, which lower a real edge and so take back much of that error, or reverse it. In our two tests, that gap lay 0.3 and 0.4 eV above the measured edge of absorption."], "caution": "Some of these results are doubtful; see the notes after them.", "structure": {"cell": {"a": 7.532, "b": 8.403, "c": 11.694, "alpha": 73.26, "beta": 75.07, "gamma": 85.9}, "sites": [["Sn", "1a", 0, 0, 0], ["C", "2i", -0.003, 0.2291, 0.16], ["C", "2i", 0.0253, 0.6645, 0.6494], ["C", "2i", 0.0645, 0.7703, 0.7118], ["C", "2i", 0.1011, 0.7036, 0.5229], ["C", "2i", 0.18, 0.9102, 0.649], ["C", "2i", 0.1902, 0.9951, 0.7389], ["C", "2i", 0.1941, 0.325, 0.9597], ["C", "2i", 0.2153, 0.8426, 0.4605], ["C", "2i", 0.257, 0.9469, 0.5229], ["C", "2i", 0.2718, 0.2294, 0.7898], ["C", "2i", 0.3239, 0.4427, 0.8651], ["C", "2i", 0.3705, 0.3837, 0.7597], ["C", "2i", 0.4047, 0.5859, 0.8656], ["C", "2i", 0.4246, 0.3888, 0.3461], ["C", "2i", 0.4973, 0.4664, 0.6539], ["C", "2i", 0.4697, 0.3303, 0.2414], ["N", "2i", 0.0874, 0.9039, 0.8507], ["N", "2i", 0.1175, 0.3344, 0.0731], ["N", "2i", 0.1708, 0.2016, 0.9092], ["N", "2i", 0.2777, 0.1376, 0.7135], ["H", "2i", 0.0621, 0.4436, 0.3014], ["H", "2i", 0.0726, 0.626, 0.4698], ["H", "2i", 0.2717, 0.8679, 0.3619], ["H", "2i", 0.3471, 0.053, 0.4754], ["H", "2i", 0.325, 0.322, 0.4281], ["H", "2i", 0.3715, 0.6301, 0.9471], ["H", "2i", 0.4036, 0.2188, 0.2428], ["H", "2i", 0.4638, 0.5837, 0.4245], ["I", "2i", 0.275, 0.8301, 0.1163]], "relaxed_in": "r²SCAN+rVV10", "starting_structure": "a measured one from the Crystallography Open Database"}, "values": {"refractive_index_at_long_wavelengths": 2.48, "electronic_permittivity": 6.16, "refractive_index_at_589_nm": 1.2, "refractive_index_at_589_nm_by_polarisation": {"at 35° from c": 0.65, "at 16° from b": 0.89, "at 27° from a": 1.76}, "birefringence_at_long_wavelengths": 1.12, "birefringence_at_589_nm": 1.115, "abbe_number": null, "onset_of_direct_absorption_at_1_per_μm_eV": 1.42, "onset_above_band_gap_eV": 0.02, "onset_of_direct_absorption_at_10_per_μm_eV": 1.45, "direct_absorption_at_589_nm_per_μm": 2.0, "efficiency_of_an_ideal_solar_cell_0.5_μm_thick_by_direct_absorption_percent": 31.2}, "ground_state": {"method": "r²SCAN+rVV10", "program": "dft", "energy_above_hull_meV_per_atom": 216, "magnetic_order": "none"}, "notes_on_the_results": {"notes": ["Every transition is moved up by 0.24 eV, which makes the least direct gap 1.42 eV, as in HSE06. The band gap in HSE06 is 1.40 eV, and without phonons nothing is absorbed between the two.", "The transition across r²SCAN+rVV10's least direct gap, at Γ, is weak: its Kane energy 2|p|²/m is 0.77 eV, as a mean over polarisations. The first transition at that point whose mean Kane energy is 1 eV or more lies 1.70 eV higher. But absorption is strong just above that gap, so the transition across the least direct gap doesn't describe the edge.", "Some polarisation reaches 1 per μm at 1.42 eV, and at 1.90 eV all of them do, a spread of 0.48 eV. The first polarisation lies at 28° from c and the last nearly perpendicular to the bc plane, 78° apart.", "Up to 8 eV, the mean ε₂, smoothed by 0.1 eV, has peaks of 17 at 1.6 eV, 4.9 at 3.2 eV, 5.0 at 5.1 eV and 3.1 at 6.9 eV.", "Light of 589 nm lies above the direct gap, so the index there is the real part of a complex one, which we haven't tested and which can change fast with the wavelength. The mean index rises by 1.9489 from 656 to 486 nm, for an Abbe number of 0.1, which doesn't count, since the crystal absorbs at or near those wavelengths.", "Sunlight (AM1.5G) offers 33.0 mA/cm² above the band gap of 1.40 eV, of which a film 500 nm thick on a mirror, with no reflection at its front, absorbs 30.8. With only the radiative loss of a perfect absorber with that gap, a film's efficiency would be 31.2%.", "The remaining notes are on the crystal's structure and ground state.", "In our tests on crystals of molecules, so narrow a gap in r²SCAN+rVV10 was typically 25 to 40% narrower than HSE06's, which may itself be too narrow."]}, "run_times": {"this_property": ["HSE06 single point with band energies (59 atoms, 18 k-points, bands at 8 k-points): 64 s on 32 vCPUs (Intel Xeon).", "r²SCAN+rVV10 single point with independent-particle optics (59 atoms, 32 k-points, 272 bands, k·p interpolation between the k-points): 37 s on 16 vCPUs (AMD EPYC).", "r²SCAN+rVV10 single point with independent-particle optics (59 atoms, 32 k-points, 1 k-point for the optics, 73 empty bands): 45 s on 16 vCPUs (AMD EPYC).", "Together these used 56 vCPU-minutes."]}}